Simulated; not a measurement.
{"formula": "Ca4HgCl8", "space_group": "C2/m", "property": "refractive index and optical absorption", "method": {"name": "r²SCAN+rVV10 by independent particles, moved to HSE06's gap, without excitons, local fields, phonons or spin–orbit coupling", "program": "dft", "known_error": "In our tests on 54 crystals with direct gaps over 1.2 eV, it missed the refractive index measured below the gap by 3% on average, while Abbe numbers were about a quarter too high, and absorption near the edge was often only half the measured."}, "notes": ["If p, d or f levels of Hg form a band edge, spin–orbit coupling mixes them, which can shrink the spread between polarisations.", "The onsets rest on HSE06's gap, which is too narrow in such halides, and leave out excitons, which lower a real edge and so take back part of that error. In our tests on five, that gap lay from 1.5 eV under the measured edge of absorption to 0.3 above it.", "Coordinates of k are in the reciprocal axes of the conventional cell.", "The remaining notes are on the crystal's structure and ground state.", "The gap of a halide in r²SCAN+rVV10 is typically 25 to 35% too narrow, by our tests."], "caution": "Some of these results are doubtful; see the notes after them.", "structure": {"cell": {"a": 18.914, "b": 4.078, "c": 12.695, "beta": 129.19}, "sites": [["Ca", "4i", 0.1419, 0, 0.4563], ["Ca", "4i", 0.3395, 0, 0.1758], ["Hg", "2a", 0, 0, 0], ["Cl", "4i", 0.0412, 0, 0.749], ["Cl", "4i", 0.2834, 0, 0.9171], ["Cl", "4i", 0.3281, 0, 0.6542], ["Cl", "4i", 0.3766, 0, 0.4202]], "relaxed_in": "r²SCAN+rVV10", "starting_structure": "a calculated one from the Alexandria database"}, "values": {"refractive_index_at_long_wavelengths": 1.73, "electronic_permittivity": 2.98, "refractive_index_at_589_nm": 1.76, "refractive_index_at_589_nm_by_polarisation": {"along a": 1.75, "perpendicular to the ab plane": 1.75, "along b": 1.79}, "birefringence_at_long_wavelengths": 0.034, "birefringence_at_589_nm": 0.042, "abbe_number": 30, "onset_of_direct_absorption_at_1_per_μm_eV": 4.51, "onset_above_band_gap_eV": 0.01, "onset_of_direct_absorption_at_10_per_μm_eV": 4.56, "direct_absorption_at_589_nm_per_μm": 0, "efficiency_of_an_ideal_solar_cell_0.5_μm_thick_by_direct_absorption_percent": 0.0}, "ground_state": {"method": "r²SCAN+rVV10", "program": "dft", "energy_above_hull_meV_per_atom": 53, "magnetic_order": "none"}, "notes_on_the_results": {"notes": ["Every transition is moved up by 0.43 eV, which makes the least direct gap 4.51 eV, as in HSE06. That is also its band gap, to within 0.02 eV.", "The transition across r²SCAN+rVV10's least direct gap, at a point near k = (0.99, 0.5, −0.51), is allowed: its Kane energy 2|p|²/m is 1.55 eV, as a mean over polarisations.", "Some polarisation reaches 1 per μm at 4.51 eV, and at 4.81 eV all of them do, a spread of 0.30 eV. The first polarisation lies along b and the last at 10° from a, 90° apart.", "Up to 12 eV, the mean ε₂, smoothed by 0.1 eV, has peaks of 0.87 at 4.9 eV, 1.8 at 6.2 eV, 4.5 at 7.6 eV and 4.1 at 9.9 eV.", "Spin–orbit coupling, which is left out, narrows the least direct gap by 0.09 eV, and may move the onsets by as much."]}, "run_times": {"this_property": ["HSE06 single point with band energies (13 atoms, 24 k-points, bands at 4 k-points): 32 s on 16 vCPUs (AMD EPYC).", "r²SCAN+rVV10 single point with independent-particle optics (13 atoms, 48 k-points, 145 bands, k·p interpolation between the k-points): 79 s on 4 vCPUs (Intel Xeon).", "r²SCAN+rVV10 single point with independent-particle optics (13 atoms, 48 k-points, 1 k-point for the optics, 53 empty bands): 46 s on 4 vCPUs (Intel Xeon).", "Together these used 17 vCPU-minutes."]}}